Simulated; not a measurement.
{"step": "RhCl(PF3)2* → Rh(PF3)2* + Cl*", "covered_by": "H*, 8 in the cell, or 5.1 a nm²", "face": "Rh(111)", "about": "Part of a network of reactions for the thermal atomic layer deposition of Rh on itself. The slab was cut from the crystal at rev-vdW-DF2's lattice (a = 3.811 Å), and is 6.6 Å thick, with its lowest 50% of atoms held. In rev-vdW-DF2's tests of this slab with Cl, CO and an adatom, a finer k-mesh than the energies' moved an energy of adsorption by up to 0.01 eV (0.6%), a wider cell (where the site was the same) by 0.04 eV (2.1%), and more held layers by 0.06 eV (3.0%), where the percentages are of those energies' mean size. The clean slab has no moment in rev-vdW-DF2, but r²SCAN+rVV10 has a magnetic state that is 3 meV an atom lower, which isn't used.", "method": "Plane-wave PAW DFT in our DFT code. rev-vdW-DF2 made the structures and vibrations, from starts that learned potentials proposed, and r²SCAN+rVV10, optB88-vdW and RPBE are single points on those structures. optB88-vdW is close kin to rev-vdW-DF2, so their agreement shows little. RPBE has no dispersion, so it binds large fragments too weakly, to the slab and to each other. A star marks what is adsorbed. Energies are electronic, with no zero-point energy unless they say so. PET-MAD ran with D3 dispersion. The slab is Rh100, with its lowest 50 atoms held, in a cell of 1.57 nm² by 25 Å, with a dipole correction. Its k-mesh is 2×2 shifted for structures and 3×3 for energies, which are extrapolated from a Gaussian smearing of 0.2 eV. Each energy had a search for lower electronic states. rev-vdW-DF2's also tested for a magnet, and the other methods have spin only where it found one. In a bond or a structure the slab's atoms are marked (s) and the layer's (l), and z is from the slab's highest atom under the layer alone. Atoms count as bonded within 1.22 times the sum of their covalent radii plus 0.1 Å, and hollows of different stacking aren't told apart. Wavenumbers are with the slab held still, so by the reduced mass the stretch of a bond to one of its atoms is too low, by up to about half where that atom is much the lighter. The layer is held still too, so the stretch of a heavy atom's bond to one of its light atoms can be several times too low. The layer's copies are spectators, and whatever the equation names is added to them. Every structure has that same count, which stay whole on the slab but are arranged anew, and its energy is taken against the layer alone, as its own search arranged it, which needn't be the lowest way. What is added can squeeze the spectators into the rest of a small cell, which can cost more than on a wide face at this coverage. Only a metal atom that is added, bare or in a complex, may bond to spectators, and not if one of its ligands is their like. Any other bond to one counts as another species, and so as another step. Whether such a layer would form, or last at a process's temperature, isn't tested here. Each reactant and product is at its lowest found, in a cell of its own with the whole layer. But RhCl(PF3)2* was sought by landing the free molecule, so a lower form may lie behind a barrier. A path may pass through such a form, and the values still count from the given one.", "the_layer_alone_in_rev-vdW-DF2": {"copies_by_their_bonds": {"H to 3 Rh": 8}}, "search": "The learned potential PET-MAD began 18 scans and 40 guesses with the bonds half made, tried tops in 64 further arrangements of the spectators, and refined the lowest. DFT tried 3 of its lowest paths, and a lower one may exist. Moves between sites, of the spectators too, are taken to be faster than the step.", "known_errors": ["Against 15 barriers of small molecules on Ru, Rh, Ir and NiAl, derived from measurements (three are those of functionals that match molecular beams, one of them RPBE), the mean absolute error was 0.41 eV (46% of the mean size) in rev-vdW-DF2, 0.50 (55%) in r²SCAN+rVV10, 0.35 (39%) in optB88-vdW and 0.16 (18%) in RPBE. On average rev-vdW-DF2 put the 7 from the gas 0.56 eV (77%) too low, the 5 splittings on the surface 0.29 eV (31%) too low and the 3 recombinations 0.28 eV (22%) too high. In rev-vdW-DF2, 29 differences between them of over 0.2 eV (0.87 on average) were 58% off, and 86% had the right sign. So rev-vdW-DF2 missed our pass mark (0.2 eV and 25%, with differences under 50% off and 85% right in sign). RPBE met it. Trends between faces are barely tested. No measured case had a halogen, a precursor or a large ligand, or was on Mo or a silicide.", "In all 26 whole reactions that were checked against tabulated enthalpies (of metal halides, carbonyls and RuO₄), all four methods put the way from the gaseous precursor to the film too far uphill, by a mean 1.6 to 1.9 eV a molecule (47% to 57% of the mean size). Their spread doesn't show this error, and how it's shared among the steps is unknown.", "That check is of clean faces. Among spectators only two values were checked, water's binding among O on Ru and CO's barrier to burning among O on Rh (with 0.44 of a layer, against the measured 0.5), and the mean absolute error was 0.18 eV (20% of the mean size) in rev-vdW-DF2, 0.33 (37%) in r²SCAN+rVV10, 0.18 (21%) in optB88-vdW and 0.27 (30%) in RPBE. These are too few for a pass.", "A lower arrangement may exist. A fragment that is no step's reactant has seldom had such a start.", "Of 161 random states and tops on covered faces, a search twice as long from another seed found one lower by over 0.1 eV for 29 (18%), by 1.12 eV at most, and only a higher one for 25. It found one for 1 of the 2 that had none.", "In 14 random cases with no spin in the narrower cells, VASP's r²SCAN+rVV10 gave the saddles' heights over their two ends within 0.008 eV of this program's on average (1.0% of their mean size), and 0.04 eV at worst."], "outcome": "The top is a saddle that was converged on DFT's forces, with a negative curvature along its mode. DFT relaxations from its two sides gave the structures before and after it. Those could stop at 0.05 eV/Å, so either may be a shelf and no true minimum.", "top_above_the_reactants_eV": {"covered": {"rev-vdW-DF2": 0.12, "r²SCAN+rVV10": 0.25, "optB88-vdW": 0.1, "RPBE": -0.1, "range": "0.35 eV, 246% of their mean size (0.15 eV without RPBE)"}, "clean": {"rev-vdW-DF2": 0.07, "r²SCAN+rVV10": 0.2, "optB88-vdW": 0.06, "RPBE": -0.13}}, "top_above_the_free_molecule_eV": {"covered": {"rev-vdW-DF2": -3.14, "r²SCAN+rVV10": -3.55, "optB88-vdW": -3.22, "RPBE": -1.44, "range": "2.11 eV, 74% of their mean size (0.41 eV without RPBE)", "signs": "agree"}, "clean": {"rev-vdW-DF2": -3.25, "r²SCAN+rVV10": -3.66, "optB88-vdW": -3.34, "RPBE": -1.61}}, "rise_of_the_top_from_the_clean_face_eV": {"rev-vdW-DF2": 0.11, "r²SCAN+rVV10": 0.11, "optB88-vdW": 0.11, "RPBE": 0.17, "range": "0.06 eV, 48% of their mean size (0.00 eV without RPBE)", "signs": "agree"}, "entrance": "PET-MAD pressed the molecule through the layer onto the slab and lifted it off in several ways, and DFT relaxed only the highest point of the lowest one or two, with the height of its centre held and springs that keep its bonds from stretching far, which can raise it. A point whose layer then moved by over 0.8 Å is passed over, so the easiest way in may be lower. It lay 3.8 Å from the slab, and at -0.23 eV against the free molecule in rev-vdW-DF2. So no clear barrier over the gas was seen, but the potential may hide one further in.", "rates": {"about": "By transition-state theory, at kT/h over the highest in free energy of the top and the two sides, with no tunnelling, diffusion or count of equivalent paths. Where two fragments meet, a constant is per site, and is to be multiplied by both coverages. The adsorbate's atoms vibrate harmonically on a rigid slab, with imaginary modes and those under 50 cm⁻¹ raised to that, which understates the entropy of what is loosely bound. They leave out the layer's own vibrations and the entropy of its arrangements. The products apart have no energy here, so no rise to them is counted.", "°C": [200, 300, 400], "forward": {"rev-vdW-DF2_zero_point_change_to_the_top_eV": 0.0, "rev-vdW-DF2_prefactor_over_the_top_at_300_°C_per_s": "1.2e+13", "log10_rate_constant_per_s": {"rev-vdW-DF2": [11.8, 12.0, 12.2], "r²SCAN+rVV10": [10.4, 10.9, 11.2], "optB88-vdW": [12.0, 12.2, 12.3], "RPBE": [13.0, 13.1, 13.1], "range": [2.6, 2.2, 1.9], "range_without_RPBE": [1.6, 1.3, 1.1]}}, "from_the_gas": {"about": "Of an ideal gas that is trapped at every collision, and then either leaves or takes this step, on 15 sites a nm². It assumes a free way to where the path begins, which may be a ready hole in the layer, so the real chance may be orders of magnitude lower.", "collisions_per_site_and_s_at_10_Pa": [4600.0, 4100.0, 3800.0], "log10_chance_per_collision_if_the_way_in_is_free": {"rev-vdW-DF2": [0.0, 0.0, 0.0], "r²SCAN+rVV10": [0.0, 0.0, 0.0], "optB88-vdW": [0.0, 0.0, 0.0], "RPBE": [0.0, 0.0, 0.0], "range": [0.0, 0.0, 0.0], "range_without_RPBE": [0.0, 0.0, 0.0]}}}, "in_rev-vdW-DF2": {"apart": {"RhCl(PF3)2*": "Rh to 3 Rh; Cl to 1 Rh; P to 1 Rh"}, "along_the_path": {"before": {"eV_against_the_top_on_the_structures_mesh": -0.09, "parting_Rh1–Cl2_Å": 2.51, "bonded": "Rh to 3 Rh; Cl to 1 Rh"}, "top": {"eV_against_the_top_on_the_structures_mesh": 0.0, "parting_Rh1–Cl2_Å": 3.0, "bonded": "Rh to 3 Rh; Cl to 2 Rh"}, "after": {"eV_against_the_top_on_the_structures_mesh": -0.09, "parting_Rh1–Cl2_Å": 3.96, "bonded": "Rh to 3 Rh; Cl to 3 Rh"}}, "at_the_top": {"bonds_to_the_slab_Å": {"Rh1–Rh(s)": [2.55, 2.66, 2.69], "Cl2–Rh(s)": [2.4, 2.47]}, "own_bonds_Å": {"Rh1–P4": 2.17, "F3–P4": 1.58, "P4–F5": 1.58, "P4–F6": 1.59, "Rh1–P8": 2.18, "F7–P8": 1.58, "P8–F9": 1.58, "P8–F10": 1.58}, "bader_charge_e": -0.34, "bader_charges_e": {"Rh1": -0.05, "Cl2": -0.38, "F3": -0.79, "P4": 2.43, "F5": -0.79, "F6": -0.81, "F7": -0.79, "P8": 2.44, "F9": -0.8, "F10": -0.8}, "work_function_eV": {"the_layer_alone": 5.48, "with_it": 5.59}, "wavenumbers_cm-1": "6i 21 28 31 34 40 65 71 77 112 128 175 176 193 211 222 262 284 338 345 350 360 482 496 783 799 809 821 824 850", "to_the_nearest_spectators_Å": ["Rh1–H(l) 3.41", "F9–H(l) 3.52", "Cl2–H(l) 3.67"], "structure_Å": "Rh1 0.00 0.00 2.06; Cl2 -2.96 0.51 2.03; F3 1.56 0.79 4.83; P4 1.17 1.28 3.38; F5 0.60 2.70 3.77; F6 2.62 1.74 2.94; F7 -0.20 -1.58 4.90; P8 -0.10 -1.77 3.33; F9 -1.29 -2.80 3.18; F10 1.09 -2.80 3.32; Rh(s) -1.14 -0.68 -0.12; Rh(s) 1.57 -0.64 -0.02; Rh(s) 0.22 1.67 0.01; Rh(s) -3.81 -0.64 0.01; Rh(s) -2.48 1.69 -0.01; H(l) 0.22 3.22 0.96; H(l) -3.82 -3.76 0.93; H(l) -5.16 3.25 0.96"}}, "notes": ["Where a top lies below the reactants or the products, the barrier is only the rise to the higher of those."], "doubts": ["Some of these results are doubtful; see the notes after them."], "notes_on_the_results": {"doubts": ["On PET-MAD 6 of 56 starts of RhCl(PF3)2* broke up, so it may split where it reaches the slab, as most of those starts put it in a ready hole in the layer. Its state is only the lowest that stayed whole.", "On PET-MAD 12 of 64 starts of RhCl(PF3)2* on the clean face broke up, so it may split as it lands. Its state is only the lowest that stayed whole."]}, "run_times": ["a search for a fragment's layers with the learned potential PET-MAD (137 atoms): 1,607 s on 16 vCPUs (AMD EPYC).", "anneals by molecular dynamics, and relaxations with a learned potential, and not DFT (108 atoms): 67 s on one shared H100.", "relaxations with a learned potential, and not DFT (108 atoms): 1 s on one shared H100.", "rev-vdW-DF2 relaxation of a slab in our DFT code, 4 runs (108 atoms): 54 to 100 s each on 16 vCPUs (AMD EPYC, Intel Xeon).", "rev-vdW-DF2 single point on a slab in our DFT code, with a search for lower electronic states, 4 runs (108 to 118 atoms): 47 to 1,390 s each on 16 vCPUs (AMD EPYC, Intel Xeon).", "a search for a fragment's poses with the learned potential PET-MAD (110 atoms): 782 s on 16 vCPUs (AMD EPYC).", "a search for a step's saddles with the learned potential PET-MAD, 2 runs (110 to 118 atoms): 874 to 1,114 s each on 16 vCPUs (AMD EPYC).", "a search for a fragment's poses among spectators with the learned potential PET-MAD (118 atoms): 835 s on 16 vCPUs (Intel Xeon).", "rev-vdW-DF2 search for a saddle and its ends in our DFT code, with the learned potential PET-MAD choosing the steps (118 atoms): 2,424 s on 16 vCPUs (AMD EPYC).", "r²SCAN+rVV10 single point on a slab in our DFT code, with a search for lower electronic states, 2 runs (108 to 118 atoms): 353 to 538 s each on 16 vCPUs (AMD EPYC, Intel Xeon).", "optB88-vdW single point on a slab in our DFT code, with a search for lower electronic states, 2 runs (108 to 118 atoms): 99 to 493 s each on 16 vCPUs (AMD EPYC, Intel Xeon).", "RPBE single point on a slab in our DFT code, with a search for lower electronic states, 2 runs (108 to 118 atoms): 66 to 172 s each on 16 vCPUs (AMD EPYC, Intel Xeon).", "rev-vdW-DF2 force constants of an adsorbate by finite differences in our DFT code, 2 runs (118 atoms): 1,189 to 1,974 s each on 16 vCPUs (AMD EPYC, Intel Xeon)."]}